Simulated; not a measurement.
{"formula": "Sr2AgSn", "space_group": "P4/mmm", "property": "Bader charges", "method": {"name": "r²SCAN, with Bader's analysis of the density", "program": "our DFT code", "known_error": "In our tests on over 100 crystals, our DFT code's and VASP's mean charges of an element differed by 0.01 e in the median, and by about 0.3 e at most, in perchlorates, where our DFT code's match a calculation with all the electrons."}, "notes": ["A Bader charge is not an oxidation state: in a salt it's usually smaller, and in an alloy it also counts how the atoms share the space.", "Our own script averages the atoms' charges, and gives any maximum of the density on a bond between two like atoms of a non-metal or metalloid to those atoms.", "Electrons between the atoms, as in an electride, count as an atom's unless the density has a maximum there.", "The values leave out spin–orbit coupling."], "values": {"mean_charges_e": {"Sr": 1.32, "Ag": -1.04, "Sn": -1.6}, "mean_basin_volumes_Å3": {"Sr": 21.2, "Ag": 37.1, "Sn": 46.1}}, "structure": {"cell": {"a": 5.729, "c": 3.826}, "sites": [["Sr", "2e", 0, 0.5, 0.5], ["Ag", "1a", 0, 0, 0], ["Sn", "1c", 0.5, 0.5, 0]], "relaxed_in": "r²SCAN", "starting_structure": "a calculated one from the Alexandria database"}, "ground_state": {"method": "r²SCAN", "program": "our DFT code", "energy_above_hull_meV_per_atom": 87, "magnetic_order": "none"}, "notes_on_the_results": {"notes": ["The remaining notes are on the crystal's structure and ground state.", "Another structure of this formula, one built by analogy with a form of Ca₂AgSn, in space group Fm-3m, lies 23 meV per atom below the crystal."]}, "run_times": {"this_property": ["Our DFT code, r²SCAN single point with Bader charges (4 atoms, 1,536 k-points): 41 s on 4 vCPUs (Intel Xeon)."]}}